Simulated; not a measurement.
{"material": "amorphous SiO₂/largely crystalline HfO₂ with an oxide layer of Zr", "family": "dipole layers between amorphous silica and largely crystalline hafnia", "design": {"dopant": "Zr", "codopant": null, "share": 50}, "added_cations_1e14_per_cm2": {"Zr": 7.26}, "method": "Learned potentials made this structure. NEP89 quenched the two films, and PET-MAD relaxed them, and then, with every mass set to 25 u, melted the middle of the stack at 5000 K, held it at 3200 K for 4.5 ps, cooled it to 1400 K in 9 ps and then to 100 K, and relaxed it. r²SCAN at 500 eV (PAW, Γ point, dipole correction) then relaxed it for up to 12 steps, towards 0.12 eV/Å. Atoms tagged 0 stayed where the potentials put them, and those tagged 2 moved as one body. The undoped stacks' and crystalline oxides' values were calculated beforehand in the DFT code, with the same PAW files. A threshold shift is the vacuum step of a blank, which is the same stack with a layer of HfO₂, less this stack's.", "check_against_measurements": "This method missed its check: for six elements, differences between mean shifts were 0.32 V off, where 0.25 was allowed and predicting no change gives 0.44. That supports a large change's direction, and not its size. The other quantities are unchecked. No measured shift was compared for Zr.", "limits": "There is no silicon channel, gate metal or fixed charge, and the layer was put at the interface by hand. The potentials have no explicit long-range electrostatics. PET-MAD's energies favour large dipoles more than r²SCAN's do, so it probably exaggerates differences between layers. The slab's free faces can set its gap. The melt's height is fixed by an assumed volume for each oxide, which the added thickness mostly repeats.", "note": "This is one small glass. Its step scatters from glass to glass by 0.6 to 1.2 V, depending on the layer, so only the mean of many is a prediction. A state's shares are as the DFT code divides it among the atoms, and another division would give other shares.", "zero_of_the_shifts": "The blank only adds HfO₂ to HfO₂, which should shift nothing, yet its vacuum step lies 0.26 ± 0.05 V from that of the stack with no layer, for an unknown cause. So the zero of these shifts is unsure by about that much, and those from the blank were mostly more negative than the measured ones. This layer's mean shift is negative from the blank and positive from the stack with no layer, so the calculation doesn't show which way it moves a threshold.", "threshold_shift_of_all_cells_V": {"mean": -0.075, "standard_error": 0.065, "cells": 125, "mean_from_the_stack_with_no_layer": 0.199}, "r2SCAN": {"vacuum_step_hafnia_less_silica_eV": -2.074, "slab_gap_eV": 4.278, "highest_filled_state_shares": {"O": 0.95, "Si": 0.02, "Hf": 0.01, "Zr": 0.02}, "lowest_empty_state_shares": {"O": 0.38, "Si": 0.0, "Hf": 0.3, "Zr": 0.32}, "threshold_shift_V": 0.784, "largest_force_left_eV_per_angstrom": 0.09, "dopants": {"Zr": {"effective_coordination_number": 5.26, "oxygen_bond_angstrom": 2.083, "share_of_its_oxygens_on_Si": 0.13, "share_of_its_oxygens_on_Hf": 0.73}}, "Si_O_Si_bridges": 46, "oxygens_on_one_Si": 4, "O_O_bonds": 0}, "structure_from_the_learned_potentials": {"cell_angstrom": [10.5, 10.5, 29.0], "elements": "O O O Si O Si Si Si Si O O O Si O O Si O O Si O Si O O Si O Si O Si O Si O O O O O Si O O Si O Si O O O O O O Si O O O O O O O Si O Si Si Si Si O Si O O O O O Si O O O O Hf O Hf Hf O O O O O O O O O Hf Hf O O O Hf O Hf O O O O Hf O Hf O O O Hf O Hf Hf O O O O Hf Hf Hf O Hf Hf O Hf O O O Hf Hf Hf O O O Hf O Hf O O O O O O O O Hf O O O Zr Zr O O O O O O Zr Zr O O O Zr Zr O Zr O O O O O Zr O", "tags": "101001111001011111000011000010001111110101010010000100011110101101010100221221221222211121211122222122112111212212211112111122121221112121111222111111111111111111111111", "positions_angstrom": [[3.193, 5.423, 9.828], [8.64, 5.703, 7.528], [2.547, 9.92, 9.025], [5.654, 4.928, 6.718], [6.681, 10.021, 8.828], [5.958, 0.936, 9.1], [0.614, 3.769, 12.17], [4.152, 5.195, 11.124], [1.758, 4.876, 9.29], [6.353, 4.644, 8.164], [8.553, 8.902, 7.41], [0.584, 2.154, 12.18], [1.719, 0.686, 8.509], [5.375, 1.564, 12.242], [7.722, 6.083, 11.773], [10.32, 9.065, 10.673], [4.643, 0.583, 9.976], [0.726, 8.325, 9.576], [2.967, 1.622, 5.94], [2.766, 3.223, 5.629], [8.082, 9.222, 8.907], [2.188, 3.916, 7.998], [7.723, 7.844, 9.739], [1.367, 1.011, 11.377], [8.873, 7.211, 5.381], [7.969, 4.474, 8.375], [9.904, 9.843, 5.369], [2.728, 4.519, 6.582], [9.642, 4.402, 12.301], [0.227, 0.651, 5.91], [0.451, 7.987, 6.75], [4.494, 1.259, 5.446], [7.267, 3.479, 12.161], [9.214, 9.936, 9.824], [8.417, 4.424, 9.907], [2.329, 8.379, 9.323], [1.298, 1.499, 9.822], [7.357, 8.631, 12.331], [8.563, 2.838, 5.987], [2.88, 0.861, 11.907], [8.208, 5.837, 5.957], [6.761, 1.998, 10.042], [2.876, 1.287, 7.534], [5.097, 3.908, 10.843], [8.455, 3.114, 7.601], [5.592, 3.574, 5.853], [3.244, 4.837, 12.41], [9.53, 8.482, 6.196], [0.432, 0.506, 7.525], [6.58, 5.996, 5.91], [1.726, 0.815, 5.248], [2.975, 8.017, 10.74], [4.114, 5.325, 6.844], [0.811, 6.047, 8.536], [7.326, 1.817, 5.572], [8.034, 7.594, 11.322], [6.819, 4.923, 16.462], [4.398, 0.419, 11.578], [4.044, 7.882, 11.97], [1.43, 6.865, 7.284], [6.091, 2.729, 11.344], [1.761, 5.754, 6.133], [8.26, 4.595, 11.517], [1.084, 4.257, 10.653], [8.563, 4.352, 5.301], [4.946, 6.608, 11.419], [5.712, 1.647, 7.685], [4.664, 9.397, 12.088], [5.797, 2.002, 6.114], [9.64, 7.894, 11.554], [2.737, 7.598, 7.915], [9.898, 2.016, 5.606], [8.155, 3.223, 21.939], [9.629, 10.222, 23.324], [4.5, 8.587, 16.277], [9.631, 3.222, 23.324], [1.792, 8.472, 22.22], [6.59, 7.07, 17.928], [0.425, 4.97, 23.691], [2.905, 6.722, 21.936], [0.682, 1.629, 15.897], [5.626, 6.724, 21.742], [8.484, 1.473, 23.752], [3.232, 4.972, 23.75], [8.153, 6.725, 21.94], [3.98, 6.564, 17.794], [5.336, 3.383, 19.72], [5.355, 10.183, 19.642], [0.424, 8.473, 23.694], [6.949, 7.33, 14.918], [5.624, 10.222, 21.743], [8.098, 8.492, 18.219], [4.169, 5.041, 19.805], [0.127, 6.736, 19.674], [0.378, 3.221, 21.736], [5.673, 1.472, 23.699], [2.907, 3.222, 21.935], [8.484, 8.474, 23.752], [4.378, 3.221, 23.326], [4.241, 1.554, 19.828], [7.042, 1.473, 22.228], [3.231, 1.473, 23.749], [9.504, 4.878, 19.717], [4.042, 10.457, 17.907], [7.043, 4.973, 22.226], [9.444, 8.564, 19.71], [5.393, 6.76, 19.584], [0.198, 10.199, 19.64], [0.376, 10.221, 21.737], [6.732, 5.092, 20.016], [0.376, 6.723, 21.737], [8.485, 4.975, 23.751], [0.084, 6.931, 16.29], [7.04, 8.474, 22.229], [1.794, 4.97, 22.22], [1.55, 1.502, 20.096], [2.685, 5.003, 18.297], [5.425, 0.115, 16.2], [9.096, 8.351, 16.223], [4.376, 10.222, 23.327], [0.977, 6.53, 14.639], [4.198, 8.485, 19.522], [1.437, 3.207, 18.101], [8.238, 4.826, 17.96], [1.793, 1.472, 22.22], [9.629, 6.723, 23.323], [9.179, 6.704, 18.118], [5.673, 4.971, 23.696], [6.645, 10.089, 17.986], [4.376, 6.721, 23.326], [5.628, 3.221, 21.742], [7.912, 1.465, 18.34], [9.77, 4.953, 16.367], [1.425, 8.446, 20.073], [3.231, 8.472, 23.748], [6.75, 8.501, 20.063], [0.424, 1.473, 23.691], [6.779, 1.355, 20.038], [1.34, 6.65, 17.979], [9.486, 1.404, 19.843], [0.04, 3.156, 19.632], [2.904, 10.222, 21.936], [8.153, 10.223, 21.939], [5.672, 8.472, 23.701], [3.027, 8.542, 17.672], [0.022, 10.229, 16.087], [0.635, 10.09, 11.602], [1.523, 10.404, 18.101], [9.27, 10.381, 17.812], [2.22, 4.7, 16.193], [6.818, 1.661, 16.483], [4.569, 5.063, 15.227], [5.608, 6.646, 16.062], [2.745, 5.63, 14.166], [9.563, 10.143, 14.424], [9.198, 3.017, 17.935], [3.454, 7.392, 13.399], [5.487, 3.287, 16.342], [0.661, 3.597, 15.748], [6.687, 3.262, 18.276], [7.909, 8.957, 14.205], [1.357, 8.658, 16.324], [6.457, 10.096, 14.664], [4.348, 1.714, 15.748], [1.212, 4.036, 13.719], [4.089, 3.351, 17.906], [2.758, 1.544, 18.434], [1.524, 5.028, 20.032]]}, "structure_after_r2SCAN": {"cell_angstrom": [10.5, 10.5, 29.0], "elements": "O O O Si O Si Si Si Si O O O Si O O Si O O Si O Si O O Si O Si O Si O Si O O O O O Si O O Si O Si O O O O O O Si O O O O O O O Si O Si Si Si Si O Si O O O O O Si O O O O Hf O Hf Hf O O O O O O O O O Hf Hf O O O Hf O Hf O O O O Hf O Hf O O O Hf O Hf Hf O O O O Hf Hf Hf O Hf Hf O Hf O O O Hf Hf Hf O O O Hf O Hf O O O O O O O O Hf O O O Zr Zr O O O O O O Zr Zr O O O Zr Zr O Zr O O O O O Zr O", "tags": "101001111001011111000011000010001111110101010010000100011110101101010100221221221222211121211122222122112111212212211112111122121221112121111222111111111111111111111111", "positions_angstrom": [[3.2, 5.513, 9.728], [8.64, 5.703, 7.528], [2.509, 9.915, 9.053], [5.654, 4.928, 6.718], [6.681, 10.021, 8.828], [5.973, 0.951, 9.086], [0.578, 3.865, 12.114], [4.191, 5.333, 10.997], [1.771, 4.902, 9.26], [6.353, 4.644, 8.164], [8.553, 8.902, 7.41], [0.642, 2.256, 12.192], [1.719, 0.686, 8.509], [5.279, 1.718, 12.158], [7.708, 6.169, 11.8], [10.316, 9.099, 10.683], [4.599, 0.685, 9.894], [0.726, 8.285, 9.644], [2.967, 1.622, 5.94], [2.766, 3.223, 5.629], [8.082, 9.222, 8.907], [2.188, 3.916, 7.998], [7.792, 7.793, 9.661], [1.349, 1.083, 11.361], [8.873, 7.211, 5.381], [7.969, 4.474, 8.375], [9.904, 9.843, 5.369], [2.728, 4.519, 6.582], [9.576, 4.407, 12.258], [0.227, 0.651, 5.91], [0.451, 7.987, 6.75], [4.494, 1.259, 5.446], [7.185, 3.578, 12.136], [9.216, 9.947, 9.81], [8.386, 4.468, 9.911], [2.32, 8.366, 9.336], [1.297, 1.541, 9.802], [7.278, 8.846, 12.022], [8.563, 2.838, 5.987], [2.853, 0.887, 11.891], [8.208, 5.837, 5.957], [6.769, 2.021, 10.033], [2.876, 1.287, 7.534], [5.106, 4.024, 10.72], [8.455, 3.114, 7.601], [5.592, 3.574, 5.853], [3.268, 5.064, 12.28], [9.53, 8.482, 6.196], [0.432, 0.506, 7.525], [6.58, 5.996, 5.91], [1.726, 0.815, 5.248], [2.982, 8.06, 10.771], [4.114, 5.325, 6.844], [0.811, 6.047, 8.536], [7.326, 1.817, 5.572], [8.018, 7.653, 11.264], [6.592, 5.664, 16.021], [4.367, 0.538, 11.488], [4.184, 8.014, 11.873], [1.43, 6.865, 7.284], [6.054, 2.829, 11.262], [1.761, 5.754, 6.133], [8.202, 4.672, 11.504], [1.085, 4.325, 10.623], [8.563, 4.352, 5.301], [5.032, 6.733, 11.26], [5.712, 1.647, 7.685], [4.742, 9.536, 11.942], [5.797, 2.002, 6.114], [9.597, 7.989, 11.618], [2.737, 7.598, 7.915], [9.898, 2.016, 5.606], [7.927, 3.95, 21.446], [9.401, 10.949, 22.83], [4.353, 9.342, 15.792], [9.403, 3.949, 22.83], [1.564, 9.199, 21.727], [6.31, 7.881, 17.388], [0.197, 5.697, 23.198], [2.677, 7.449, 21.442], [0.646, 2.182, 15.591], [5.398, 7.451, 21.248], [8.256, 2.201, 23.259], [3.004, 5.699, 23.256], [7.925, 7.452, 21.446], [3.748, 7.304, 17.3], [5.183, 4.126, 19.226], [5.195, 10.918, 19.149], [0.196, 9.2, 23.201], [6.819, 7.953, 14.549], [5.396, 10.95, 21.249], [7.904, 9.168, 17.702], [3.976, 5.776, 19.328], [-0.132, 7.437, 19.184], [0.15, 3.949, 21.242], [5.445, 2.199, 23.205], [2.679, 3.95, 21.442], [8.256, 9.202, 23.259], [4.15, 3.948, 22.832], [4.047, 2.27, 19.375], [6.814, 2.201, 21.734], [3.003, 2.2, 23.256], [9.282, 5.517, 19.166], [3.935, 11.208, 17.417], [6.815, 5.7, 21.732], [9.228, 9.263, 19.218], [5.198, 7.501, 19.07], [0.015, 10.875, 19.141], [0.148, 10.948, 21.243], [6.497, 5.83, 19.547], [0.148, 7.45, 21.244], [8.257, 5.702, 23.258], [0.039, 7.537, 15.726], [6.812, 9.201, 21.736], [1.566, 5.698, 21.727], [1.342, 2.2, 19.602], [2.493, 5.751, 17.87], [5.322, 0.815, 15.693], [9.035, 8.965, 15.696], [4.148, 10.949, 22.833], [0.911, 7.171, 14.058], [4.011, 9.229, 19.04], [1.27, 3.903, 17.654], [8.104, 5.51, 17.346], [1.565, 2.2, 21.726], [9.401, 7.45, 22.83], [8.925, 7.386, 17.649], [5.445, 5.699, 23.203], [6.514, 10.819, 17.496], [4.148, 7.448, 22.833], [5.4, 3.949, 21.248], [7.754, 2.146, 17.811], [9.53, 5.696, 15.804], [1.192, 9.149, 19.608], [3.003, 9.199, 23.254], [6.561, 9.217, 19.569], [0.196, 2.2, 23.198], [6.593, 2.058, 19.534], [1.101, 7.349, 17.547], [9.281, 2.127, 19.318], [-0.15, 3.838, 19.157], [2.676, 10.95, 21.443], [7.925, 10.95, 21.446], [5.444, 9.199, 23.208], [2.887, 9.305, 17.188], [-0.086, 10.82, 15.601], [0.612, 10.166, 11.58], [1.427, 11.013, 17.671], [9.136, 11.031, 17.314], [1.863, 5.467, 15.857], [6.711, 2.362, 15.989], [4.33, 5.55, 14.973], [5.312, 7.367, 15.489], [2.564, 5.987, 13.896], [9.454, 10.808, 13.949], [9.144, 3.666, 17.248], [3.776, 7.616, 13.399], [5.317, 3.98, 15.911], [0.368, 4.114, 15.622], [6.607, 3.959, 17.829], [7.857, 9.524, 13.801], [1.279, 9.287, 15.794], [6.439, 10.712, 14.245], [4.227, 2.399, 15.269], [1.133, 4.362, 13.594], [3.911, 4.05, 17.478], [2.611, 2.227, 17.966], [1.3, 5.73, 19.568]]}, "run_times": ["melt and quench of 2 cells with the learned potential PET-MAD, 64 runs (168 atoms): 2,068 to 5,684 s each on 4 vCPUs (AMD EPYC, Intel Xeon).", "r²SCAN relaxation, 127 runs (168 atoms): 86 to 1,013 s each on 16 vCPUs (AMD EPYC, Intel Xeon).", "HSE06 single point, 4 runs (168 atoms): 453 to 601 s each on 16 vCPUs (AMD EPYC)."]}